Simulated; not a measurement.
{"formula": "SrBiCuS3", "space_group": "P2_1/m", "property": "lattice thermal conductivity", "of": {"temperature_K": 300}, "method": {"name": "the phonons' Boltzmann equation with three-phonon, four-phonon and isotope scattering, and wave-like tunnelling between branches, on forces from r²SCAN", "program": "The DFT code, phono3py 4.13 and FourPhonon 1.3, with our own scripts for the force constants", "known_error": "In our tests near 300 K, some in PBEsol, crystals that were too anharmonic for this method or had imaginary modes came out at 0.3 to 4 times the measured value."}, "notes": ["The crystal is taken as perfectly ordered, and any mixing of its elements on one kind of site, as in a solid solution, would usually lower the conductivity, and greatly if their masses differ widely.", "An element's sites are numbered in the order in which the structure lists them.", "Wavevectors q are in the reciprocal axes of the conventional cell.", "The vibrations are calculated without spin–orbit coupling, which can shift them with such heavy atoms.", "The remaining notes are on the crystal's structure and ground state.", "The ground state's two gaps alone don't show whether spin–orbit coupling has inverted the bands.", "r²SCAN puts Cu's and Ag's filled d levels too high, so such a compound's gap is typically 0.6 to 1.1 eV too narrow, and can close.", "With spin–orbit coupling a gap in r²SCAN is usually too narrow, unless the bands are inverted, so it needn't be nearer the real one than the gap without."], "caution": "Some of these results are doubtful; see the notes after them.", "structure": {"cell": {"a": 8.471, "b": 3.974, "c": 8.665, "beta": 102.6}, "sites": [["Sr", "2e", 0.178, 0.25, 0.2358], ["Bi", "2e", 0.6661, 0.25, 0.1688], ["Cu", "2e", 0.08, 0.25, 0.5825], ["S", "2e", 0.1057, 0.25, 0.8637], ["S", "2e", 0.5728, 0.25, 0.8331], ["S", "2e", 0.7949, 0.25, 0.4936]], "relaxed_in": "r²SCAN", "starting_structure": "a calculated one from the Alexandria database"}, "values": {"conductivity_W_per_m_K": null}, "ground_state": {"method": "r²SCAN", "program": "dft", "energy_above_hull_meV_per_atom": 15, "magnetic_order": "none"}, "notes_on_the_results": {"notes": ["The conductivity isn't settled, since at 300 K the calculated widths of its phonons are on average 8.3% of their frequencies, and we trust this perturbation theory only up to 8%. The fitted force constants give no imaginary phonon.", "The solution itself came to 1.25 W/(m K), as a mean over directions. That and the figures below may be far off, and count as no values. In our tests, crystals that were too anharmonic mostly came out at 0.4 to 0.9 times their measured conductivities, but CuI at 4 times. The force constants were fitted to the forces in 118 randomly displaced supercells, with Born charges found by perturbation theory with r²SCAN.", "By direction, the solution came to 1.08 W/(m K) along a, 1.67 along b and 0.94 along c, and its principal values are 0.89, 1.18 and 1.67. The lowest lies 23° from c.", "The heat capacity is 1.66 MJ/(m³ K). In displacements as large as classical thermal motion's, the cubic forces are 23% of the harmonic ones. The strongest bonds set that figure, which says little of a loosely held atom. Over all the modes, most of which carry little heat, the phonons' widths are on average 8.3% of their frequencies. Four-phonon collisions make 13% of the scattering of those that carry the heat.", "Half of the heat is carried by phonons below 32 cm⁻¹, and nine tenths below 109, in a spectrum that reaches 295. Half is carried by free paths of over 23 nm, in modes that hold 0.46% of the heat capacity. Half is carried by phonons that are faster than 1.9 km/s, and half by those that live longer than 9.9 ps. These medians follow whichever modes still carry the heat, so more scattering can raise them.", "By frequency, in steps of 20 cm⁻¹ from zero, the shares of the heat are 21, 43, 17, 6, 2, 3, 3 and 2%, with 4% above 160. By branch, counted from the lowest at each wavevector, the first 6 carry 30, 21, 23, 4, 2 and 1%, and the other 30 together 19%.", "These are the 8 modes with the largest shares of the heat on this mesh of 735 wavevectors, each with its number of equivalent wavevectors, its frequency, speed and lifetime, and their joint share: branch 1 at q = (0, 1/15, 0), ×2, 11 cm⁻¹, 2.0 km/s, 120 ps, 3.3%; branch 3 at q = (1/7, 0, 0), ×2, 22 cm⁻¹, 3.6 km/s, 34 ps, 3.2%; branch 3 at q = (1/7, 0, −1/7), ×2, 28 cm⁻¹, 3.8 km/s, 32 ps, 3.2%; branch 3 at q = (0, 1/15, 1/7), ×4, 32 cm⁻¹, 3.8 km/s, 17 ps, 3.1%; branch 3 at q = (0, 1/15, 0), ×2, 26 cm⁻¹, 4.5 km/s, 20 ps, 2.9%; branch 1 at q = (1/7, 0, 0), ×2, 12 cm⁻¹, 2.1 km/s, 89 ps, 2.9%; branch 1 at q = (1/7, 1/15, 0), ×4, 16 cm⁻¹, 2.0 km/s, 48 ps, 2.5%; branch 3 at q = (0, 0, 1/7), ×2, 23 cm⁻¹, 4.0 km/s, 21 ps, 2.4%. The modes nearest Γ also stand for the longer waves that the mesh misses, so their shares, and those of the lowest frequencies, depend on the mesh.", "It would be 14% higher without four-phonon scattering, the same with one isotope of each element, and the same by relaxation times, which treat every collision as resisting the flow. Tunnelling between modes gives 21% of it, or 0.26 W/(m K), which is left out of the shares of the heat above. Our own correction for the longest sound waves, which phono3py's mesh samples poorly, gives 13% of the conductivity. In grains of 100 nm, whose walls scatter every phonon, it is 0.97 W/(m K), or 78% as much. That includes 0.26 W/(m K) of tunnelling, which was calculated again with the walls' scattering added to the modes' widths. Of the heat in those grains, tunnelling aside, half is carried below 38 cm⁻¹ and nine tenths below 128, and the lowest three branches carry 65%. With tunnelling, the conductivity within such a grain is 0.81 W/(m K) along a, 1.36 along b and 0.71 along c. Tunnelling isn't calculated again for the mean values without four-phonon scattering and with one isotope of each element, but is held at 0.26 W/(m K).", "By the fitted force constants, the lowest optical mode at Γ is 45 cm⁻¹, with 68% of its kinetic energy on Bi and 23% on Sr; and the lowest mode of the waves that double the cell, at q = (1/2, 0, 1/2), is 28 cm⁻¹, with 48% of its kinetic energy on Bi, 30% on Cu and 20% on S (12% on S3). Under 40 cm⁻¹ the fit can be off by tens of cm⁻¹, and can hide a weak instability. A mode can be low because its atoms are heavy, so these shares needn't show which atom is held most loosely.", "At 300 K its phonons are strongly damped. Heat then also shifts their frequencies, which is left out, and can change the value by a third or more.", "A separate calculation of its harmonic spectrum, by frozen waves, found no imaginary mode at its own wavevectors.", "The remaining notes are on the crystal's structure and ground state.", "The crystal lies 15 meV per atom above another structure of this formula, one built by analogy with a form of SrLaCuS₃, in space group Pnma."]}, "run_times": {"this_property": ["Drawing of randomly displaced supercells: 1 s on 4 vCPUs (Intel Xeon).", "r²SCAN single point, 80 runs: from 10 s (60 atoms, 4 k-points) to 66 s (60 atoms, 2×2×2 k-mesh) on 16 vCPUs, summing to 24 min.", "r²SCAN single point, 42 runs: from 22 s (36 atoms, 2×2×2 k-mesh) to 38 s (48 atoms, 4 k-points) on 4 vCPUs (AMD EPYC), summing to 21 min.", "r²SCAN DFPT permittivity and Born charges with their ground state (12 atoms, 80 k-points, further k-points of its own for the field's response): 58 s on 16 vCPUs (AMD EPYC).", "phono3py and FourPhonon, phonon Boltzmann transport with three-phonon scattering and randomly sampled four-phonon processes, after a fit of force constants to given forces (12 atoms, 735 three-phonon q-points): 6.9 min on 16 vCPUs (AMD EPYC).", "Together these used 9.8 vCPU-hours."]}}